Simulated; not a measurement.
{"formula": "Pm2P3N7", "space_group": "C2/c", "property": "relaxed structure and formation energy", "method": {"name": "r²SCAN", "program": "our DFT code", "known_error": "On compounds of trivalent lanthanides with 4f in the core in our tests, it missed measured volumes by 1.5% and five formation enthalpies by 0.1 eV per atom on average. Its competing phases and elements may have used any of our builds. Put on one zero, their energies agreed within 0.13 meV per atom in nine of ten, but about one magnetic run in fifty ended in another state."}, "notes": ["A learned potential took the relaxation's first steps, and DFT finished it. No distortion of lower symmetry was looked for, except any that an order of spins or orbitals brings, so the crystal may be unstable against one.", "The hull is built from a list of measured and predicted phases of these elements, in the same method. Most of those were relaxed by a learned potential and then loosely by DFT, which in a few left the potential's cell as it was.", "The density takes Pm's mass number as 145.", "A label such as P1 counts that element's sites, in the structure's order.", "The formation energy is relative to double hcp Pm, black P (measured enthalpies usually start from red P or else from white P, which lies higher) and N₂ molecules.", "Our list of phases has no other structure of this formula, so none was compared.", "Pm is calculated as trivalent, with its 4f electrons held in the core, so their moment and levels are left out. Its PAW file is pslibrary's, regenerated with an added f projector that was set by agreement with VASP.", "Holding 4f in the core leaves false steps in formation energy from one lanthanide to the next. The energy above the hull mostly cancels these steps. A frozen 4f shell overstates the lanthanides' contraction. In our r²SCAN tests against measured cells, insulators' volumes were typically 2% too large with Pr or Nd and 1 to 2% too small with Dy to Tm, against 0.5% too large with Y, La or Lu.", "Promethium has no stable isotope, so this crystal is radioactive.", "The gap in r²SCAN is usually too narrow, but the 4f levels that are left out, above all Pr's and Tb's, can really lie inside a wide gap, and make the real one narrower still."], "structure": {"cell": {"a": 7.777, "b": 10.158, "c": 7.756, "beta": 111.48}, "sites": [["Pm", "8f", 0.2247, 0.0401, 0.4794], ["P", "4e", 0, 0.7427, 0.25], ["P", "8f", 0.1131, 0.2748, 0.1343], ["N", "4e", 0, 0.3502, 0.25], ["N", "8f", 0.0271, 0.3512, 0.9297], ["N", "8f", 0.1054, 0.1197, 0.1354], ["N", "8f", 0.1763, 0.1601, 0.771]], "relaxed_in": "r²SCAN", "before_relaxation": {"source": "a guess, made by putting other elements into another crystal's structure, and relaxing or resizing it with learned potentials", "space_group": "C2/c", "cell": {"a": 7.79, "b": 10.125, "c": 7.756, "beta": 111.39}, "sites": [["Pm", "8f", 0.2251, 0.0393, 0.4808], ["P", "4e", 0, 0.7423, 0.25], ["P", "8f", 0.1133, 0.2745, 0.1344], ["N", "4e", 0, 0.3508, 0.25], ["N", "8f", 0.027, 0.3519, 0.9296], ["N", "8f", 0.105, 0.1185, 0.1353], ["N", "8f", 0.1761, 0.1602, 0.7708]]}}, "values": {"formation_energy_eV_per_atom": -1.237, "energy_above_hull_meV_per_atom": 0, "band_gap_eV": 2.95, "gap_is_direct": false, "least_direct_gap_eV": 3.16, "density_g_per_cm3": 5.6, "volume_Å3_per_atom": 11.88, "magnetic_order_without_4f_moments": "none", "dimensions_of_bonding": 3, "is_polar": false, "nearest_neighbours_Å": {"P–N": 1.58, "Pm–N": 2.41}, "neighbours": {"Pm": "8 N at 2.41 to 2.75 Å", "P1 and P2": "4 N at 1.58 to 1.67 Å", "N1, N2 and N4": "2 P at 1.64 to 1.67 Å (115 to 125° apart) and 2 Pm at 2.54 to 2.75 Å", "N3": "1 P at 1.58 Å and 3 Pm (1 at 2.41, 1 at 2.52 and 1 at 2.61 Å)"}, "shortest_distances_of_other_pairs_Å": {"Pm–Pm": 3.72}, "lowest_mixture_of_other_formulas": [{"formula": "P3N5", "space_group": "C2/c", "share_of_atoms": 0.667, "formation_energy_eV_per_atom": -0.421, "structure_is_from": "the Materials Project"}, {"formula": "PmN", "space_group": "Fm-3m", "share_of_atoms": 0.333, "formation_energy_eV_per_atom": -1.671, "structure_is_from": "the Materials Project"}], "energy_above_that_mixture_meV_per_atom": -399}, "notes_on_the_results": {"notes": ["Through its 8 N, Pm shares edges with 5 Pm and 3 P, and corners with 1 Pm and 7 P. Through its 4 N, P1 shares corners with 8 Pm and 4 P (P–N–P 115 to 117°). Through its 4 N, P2 shares edges with 3 Pm, and corners with 3 Pm and 3 P (P–N–P 115 to 125°).", "The relaxed crystal is itself among the listed phases, one built by analogy with a form of Pr₂P₃N₇.", "No moments survive from a start with parallel spins.", "The band gap is indirect, from the zone-boundary point k = (0, 1, 0) to Γ. The least direct gap lies at a point near k = (0.1, 1, 0.12). Here k is in the reciprocal axes of the conventional cell."]}, "run_times": {"relaxation_and_ground_state": ["The learned potential PET-OMat, first guess at the structure, which DFT may not use (24 atoms): 14 s on 4 vCPUs (Intel Xeon).", "Our DFT code, r²SCAN single point (24 atoms, 36 k-points, spin-polarised): 35 s on 4 vCPUs (Intel Xeon).", "Our DFT code, r²SCAN single point (24 atoms, 144 k-points): 14 s on 16 vCPUs (Intel Xeon).", "Our DFT code, r²SCAN relaxation (24 atoms, 36 k-points, 6 steps): 5 s on 16 vCPUs (AMD EPYC).", "Our DFT code, r²SCAN single point with band energies, 2 runs (24 atoms, 36 k-points): 13 s (bands at 38 k-points) and 18 s (bands at 83 k-points) on 16 vCPUs (Intel Xeon).", "Together these used 17 vCPU-minutes."]}}